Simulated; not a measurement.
{"formula": "Ra2YV3O8", "space_group": "Cmmm", "property": "refractive index and optical absorption", "method": {"name": "r²SCAN+U by independent particles, moved to HSE06's gap, without excitons, local fields, phonons or spin–orbit coupling", "program": "dft", "known_error": "We have no test on magnets, and in our tests on 54 other crystals with direct gaps over 1.2 eV, it missed the refractive index measured below the gap by 3% on average."}, "notes": ["HSE06 can hold up moments and open a false gap in a compound that is really a metal, as many with one d electron or a mixed valence are.", "The onsets share the error of HSE06's gap. In our tests on seven magnetic oxides of Ti or V, HSE06's gap was 0.9 to 2.2 eV wider than the measured one.", "The remaining notes are on the crystal's structure and ground state.", "Nearly all the compounds of Ra from which the hull is built are copies of like elements' compounds, so a missing competing phase is likelier than usual.", "In our tests on oxides, the gap in r²SCAN with a U missed measured ones by 0.5 eV on average, and was about as often too wide as too narrow.", "r²SCAN+U can choose the wrong magnetic order, or give one to a crystal that really has none.", "With a U, an order of the d orbitals can distort a crystal far more than it really does."], "caution": "Some of these results are doubtful; see the notes after them.", "structure": {"cell": {"a": 5.607, "b": 5.652, "c": 11.881}, "sites": [["Ra", "4k", 0, 0, 0.3314], ["Y", "2a", 0, 0, 0], ["V", "2c", 0.5, 0, 0.5], ["V", "4l", 0, 0.5, 0.1574], ["O", "4f", 0.25, 0.25, 0.5], ["O", "4l", 0, 0.5, 0.3127], ["O", "8m", 0.25, 0.25, 0.1166]], "relaxed_in": "r²SCAN+U (U = 1 eV on V)", "starting_structure": "a guess, made by putting other elements into another crystal's structure, with its cell estimated from like compounds, by learned potentials and a fit to DFT's volumes"}, "values": {"refractive_index_at_long_wavelengths": 2.23, "electronic_permittivity": 4.99, "refractive_index_at_589_nm": 2.31, "refractive_index_at_589_nm_by_polarisation": {"along a": 2.3, "along b": 2.29, "along c": 2.34}, "birefringence_at_long_wavelengths": 0.079, "birefringence_at_589_nm": 0.044, "abbe_number": null, "onset_of_direct_absorption_at_1_per_μm_eV": 1.27, "onset_above_band_gap_eV": 0.09, "onset_of_direct_absorption_at_10_per_μm_eV": 2.45, "direct_absorption_at_589_nm_per_μm": 1.9, "efficiency_of_an_ideal_solar_cell_0.5_μm_thick_by_direct_absorption_percent": 27.6}, "ground_state": {"method": "r²SCAN+U", "program": "dft", "energy_above_hull_meV_per_atom": 77, "magnetic_order": "antiferromagnetic"}, "notes_on_the_results": {"notes": ["Every transition is moved up by 1.02 eV, which makes the least direct gap 1.18 eV, as in HSE06. That is also its band gap.", "The transition across r²SCAN+U's least direct gap is forbidden or nearly so: its Kane energy 2|p|²/m is under 0.01 eV. The first transition at that point whose mean Kane energy is 1 eV or more lies 2.64 eV higher.", "Some polarisation reaches 1 per μm at 1.23 eV, and at 1.65 eV all of them do, a spread of 0.42 eV. By axis, it is first reached at 1.23 eV along a, 1.55 eV along b and 1.65 eV along c.", "Up to 8 eV, the mean ε₂, smoothed by 0.1 eV, has 5 peaks, of which the lowest in energy and the most prominent are 0.82 at 1.4 eV, 1.6 at 2.5 eV, 4.3 at 5.0 eV and 3.1 at 6.2 eV.", "Light of 589 nm lies above the direct gap, so the index there is the real part of a complex one, which we haven't tested and which can change fast with the wavelength. The mean index rises by 0.0268 from 656 to 486 nm, for an Abbe number of 48.9, which doesn't count, since the crystal absorbs at or near those wavelengths.", "Sunlight (AM1.5G) offers 40.9 mA/cm² above the band gap of 1.18 eV, of which a film 500 nm thick on a mirror, with no reflection at its front, absorbs 34.0. With only the radiative loss of a perfect absorber with that gap, a film's efficiency would be 27.6%. That is as uncertain as the absorption near the edge.", "The shift exceeds the gap that it corrects, so the strength of the absorption near the edge is uncertain. Where that absorption is strong, the index is uncertain too, even at long wavelengths. In a magnet one shift for all transitions is crude, and those within an ion's own shell, which colour many such crystals, are missing.", "The remaining notes are on the crystal's structure and ground state.", "The crystal's structure is within 0.1 Å of space group P4/mmm.", "The crystal's relaxation began in space group P4/mmm with 14 atoms in the primitive cell, and didn't keep that symmetry.", "The lowest calculated mixture of competing phases rests on the fitted energy of V, with which that metal's compounds are usually off by 0.1 eV for each of its atoms, and seldom by over 0.3. Alloys and other metal-rich compounds of V are left out in r²SCAN+U, and one of them might lower the mixture.", "The ground state's band edges weren't searched for again with spin–orbit coupling, so its gap with that may be too wide."]}, "run_times": {"this_property": ["HSE06 single point with band energies (28 atoms, 9 k-points, bands at 6 k-points, spin-polarised): 50 s on 32 vCPUs (Intel Xeon).", "r²SCAN+U single point with independent-particle optics, 2 runs (28 atoms, 100 k-points, spin-polarised): 56 s (1 k-point for the optics, 93 empty bands) and 33 min (142 empty bands, k·p interpolation between the k-points) on 16 vCPUs (Intel Xeon).", "Together these used 9.4 vCPU-hours."]}}